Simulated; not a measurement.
{"formula": "Ba2GeS4", "space_group": "Pnma", "property": "point defect", "of": {"defect": "F on S's site", "site": ["S", "4c", 0.1877, 0.25, 0.4062]}, "method": {"name": "r²SCAN+rVV10 supercell at one k-point, searched from several starting structures in PBEsol, corrected for its size, and set against HSE06's band edges", "program": "VASP 6.6.1, with our DFT code for the band edges and the permittivity, and pydefect 0.10.1 for the correction"}, "notes": ["Charges from +1 to −1 were calculated, in a supercell of 56 atoms whose images lie 11.3 Å apart. There, at one mean-value k-point, away from Γ, VASP relaxed 13 defect structures with PBEsol, and then, with r²SCAN+rVV10, the best at each charge that the defect held. A relaxation stops, often at its first step in the second functional, once it is predicted to gain under 4 meV more in the first or 8 meV in the second, and that gain is counted. One that runs out of steps may have up to 50 meV left. The size correction (after Kumagai and Oba) uses a static permittivity of 13 to 21 by axis. Of three sites it is on the one that is lowest at a charge of +1, by 0.07 and 0.47 eV in PBEsol. Its other charges were started only there, and on another site its levels may differ.", "Only the nearest neighbours are listed, so longer bonds may be left out.", "The remaining notes are on the crystal's structure and ground state.", "A real form can lie above another if it is made at high pressure or temperature. DFT can also misrank two forms, as r²SCAN puts rutile above anatase, and hcp Co above bcc.", "The gap in r²SCAN+rVV10 is typically 20 to 30% too narrow, by our tests."], "caution": "Some of these results are doubtful; see the notes after them.", "values": {"stable_charges": null, "transition_levels": null, "formation_energy_with_fermi_level_at_valence_band_top_eV": null, "formation_energy_with_fermi_level_in_mid_gap_eV": null}, "structure": {"cell": {"a": 8.963, "b": 6.831, "c": 12.279}, "sites": [["Ba", "4c", 0.0186, 0.25, 0.1704], ["Ba", "4c", 0.3738, 0.25, 0.9179], ["Ge", "4c", 0.2725, 0.25, 0.5754], ["S", "4c", 0.0161, 0.25, 0.9048], ["S", "4c", 0.1877, 0.25, 0.4062], ["S", "8d", 0.1743, 0.5131, 0.6471]], "relaxed_in": "r²SCAN+rVV10", "starting_structure": "a measured one from the Crystallography Open Database"}, "ground_state": {"method": "r²SCAN+rVV10", "program": "our DFT code", "energy_above_hull_meV_per_atom": 15, "magnetic_order": "none"}, "notes_on_the_results": {"notes": ["The perfect crystal gains by a distortion that a defect or a carrier set off in another calculation, so it is probably unstable at 0 K, and these numbers are for the undistorted form.", "The band edges are HSE06's, by our DFT code, 3.4 eV apart. Aligned by the mean electrostatic potential, HSE06's valence-band top lies 0.38 eV below r²SCAN+rVV10's, and its conduction-band bottom 0.23 eV above r²SCAN+rVV10's, whose gap is 2.75 eV with the supercell's settings. Unless it is said below, a deep level stays put while those edges move, so its depth changes by that edge's shift.", "The defect's levels aren't settled, since at a charge of −1 the whole cell rearranged. Started from the same rearrangement, the perfect supercell gains nothing that matters in PBEsol, so the rearrangement is the defect's own, and reaches too far for this cell.", "The study goes on without counting those runs of the defect, so none of the numbers below is settled. As the Fermi level rises through the gap, the defect's charge goes from +1 to −1. (+1/−1) lies 1.97 eV above the valence-band top and 1.40 eV below the conduction-band bottom. It takes more than one electron at once (negative U), and there the charge 0 lies 0.45 eV higher. A missing state could only deepen the donor level.", "At a charge of +1, it has 1 Ge at 1.88 Å and 1 Ba at 2.66 Å, where S had 1 Ge at 2.21 Å and 1 Ba at 3.11 Å, and lies 0.7 Å off the site. At a charge of −1, it has 3 Ba at 2.61 to 2.66 Å and 1 S at 3.10 Å, where S had 1 Ge at 2.21 Å and 1 Ba at 3.11 Å (of which 1 Ge is now 4.31 Å away), and lies 1.1 Å off the site, and one Ge atom has moved 1.4 Å away from the defect's site.", "Formation energy, not settled: 0.83 eV with the Fermi level in mid-gap (−0.85 eV at the valence-band top and −0.28 eV at the conduction-band bottom), under the conditions of growth that favour the defect most, with chemical potentials, counted from the elements at 0 K, of −4.36 eV for F and −0.96 eV for S, in equilibrium with elemental Ge, solid Ba₃GeS₅ from the Materials Project and solid Ba₂GeS₃F₂ (structure by analogy). Where the energy is below zero, the defect would form until it had moved the Fermi level.", "At a charge of 0 the defect can capture an electron from the conduction-band bottom, which frees 1.84 eV. Its luminescence isn't settled, since its levels aren't, so these numbers are only for information. The atoms then move, by 6.9 amu^½ Å in mass-weighted distance, and give 1.00 eV to phonons, so the emission peaks at 0.85 eV. Of that relaxation, 0.20 eV is the correction for the cell's size, mostly for the ions' polarisation beyond it. The motion and its forces are only those within the cell. By the forces that set off that motion, the phonons' mean energy is 32 meV, and so the Huang–Rhys factor is 31. That makes the band 0.42 eV wide at half its height in the cold, and 0.57 eV at 300 K. The two states' parabolas cross 0.18 eV up, which is the classical barrier to capture without light. Any error in HSE06's gap passes into these energies. This capture is at the level (0/−1), 1.52 eV above the valence-band top and 1.84 eV below the conduction-band bottom. That isn't among the levels above, since the state at a charge of 0 misses being stable by 0.45 eV where it comes nearest. In that state, with one unpaired electron and 58% of the atoms' spin on one Ge and one S, it has 3 Ba at 2.60 to 2.66 Å and 1 S at 3.13 Å, where S had 1 Ge at 2.21 Å and 1 Ba at 3.11 Å (of which 1 Ge is now 3.98 Å away), and lies 1.1 Å off the site, and one Ge atom has moved 1.1 Å away from the defect's site.", "At a charge of −1 at least one starting structure didn't settle, or rearranged the whole cell, and is left out.", "These further numbers aren't settled. Another state at a charge of −1 isn't counted, since the whole cell rearranged. If it is counted, then by r²SCAN+rVV10's own states, at +1, 0 and −1, (+1/−1) lies 1.53 eV below the conduction-band bottom.", "The remaining notes are on the crystal's structure and ground state.", "The crystal lies 15 meV per atom above another structure of this formula, one built by analogy with a form of Sr₂GeS₄, in space group P2_1/m."], "on_the_method": {"known_error": "Twenty donors' levels were 0.15 eV from measured ones on average, but the seven deeper than 0.1 eV were 0.4 off and the worst 1.4; formation energies were 0.5 eV off for Schottky and Frenkel pairs, nearly all in halides, and a like calculation of neutral oxygen vacancies was 0.8 eV off."}}, "run_times": {"this_property": ["Our DFT code, r²SCAN single point (28 atoms, 18 k-points): 24 s on 4 vCPUs (AMD EPYC).", "Our DFT code, r²SCAN single point (28 atoms, 48 k-points): 8 s on 16 vCPUs (AMD EPYC).", "Our DFT code, r²SCAN single point with band energies, 2 runs (28 atoms, 18 k-points): 13 s (bands at 19 k-points) and 22 s (bands at 44 k-points) on 16 vCPUs (AMD EPYC).", "Our DFT code, HSE06 single point with band energies (28 atoms, 18 k-points, bands at 1 k-point): 3.6 min on 32 vCPUs (AMD EPYC).", "Our DFT code, r²SCAN single point with band energies (28 atoms, 32 k-points, bands at 4 k-points): 14 s on 16 vCPUs (AMD EPYC).", "Our DFT code, r²SCAN DFPT Γ-point phonons, permittivity and Born charges with their ground state (28 atoms, 24 k-points, further k-points of its own for the field's response): 3.8 min on 16 vCPUs (AMD EPYC).", "pydefect, finite-size charge corrections, 15 runs: 2 to 3 s each on 4 vCPUs (AMD EPYC), summing to 31 s.", "Its runs, timed or not, include those on the perfect crystal, and any on an element, but not those behind its hull of competing phases."]}}